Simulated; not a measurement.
{"formula": "SnNb3(PO4)6", "space_group": "R3", "property": "band gap", "method": {"name": "HSE06, without phonons or spin–orbit coupling", "program": "dft", "known_error": "In our one test on a magnet of a 4d or 5d metal HSE06's gap was about 2 eV wider than the measured one, and in 44 magnetic insulators of 3d metals it missed by 0.7 eV on average."}, "notes": ["The least direct gap is taken within one spin.", "HSE06's band edges were sought on its k-mesh, at points where the ground state's bands lie at or near their edges, and where its own levels pointed to a narrower gap. So a place that symmetry doesn't fix is usually taken from those bands, and is only rough.", "Spin–orbit coupling, which is left out, may change this gap.", "An atomic sphere holds only a third to three quarters of a 4d or 5d ion's spin.", "Coordinates of k are in the reciprocal axes of the conventional cell.", "The remaining notes are on the crystal's structure and ground state.", "r²SCAN can choose the wrong magnetic order, or give one to a crystal that really has none."], "caution": "Some of these results are doubtful; see the notes after them.", "structure": {"cell": {"a": 8.706, "c": 22.192}, "sites": [["Sn", "3a", 0, 0, -0.0005], ["Nb", "3a", 0, 0, 0.216], ["Nb", "3a", 0, 0, 0.4991], ["Nb", "3a", 0, 0, 0.7143], ["P", "9b", 0.0049, 0.2839, 0.1056], ["P", "9b", 0.0022, 0.7153, 0.6076], ["O", "9b", 0.0101, 0.8211, 0.5512], ["O", "9b", 0.0092, 0.819, 0.2651], ["O", "9b", 0.0484, 0.2138, 0.7636], ["O", "9b", 0.0589, 0.2152, 0.0513], ["O", "9b", 0.1546, 0.4757, 0.1162], ["O", "9b", 0.158, 0.4789, 0.8291], ["O", "9b", 0.1637, 0.707, 0.3297], ["O", "9b", 0.1773, 0.7184, 0.6123]], "relaxed_in": "r²SCAN", "starting_structure": "a guess, made by putting other elements into another crystal's structure, and relaxing or resizing it with learned potentials"}, "values": {"band_gap_eV": 1.05, "gap_type": "indirect, but nearly direct", "valence_top_at": "zone-boundary point k = (0.5, 0, 0.5)", "conduction_bottom_at": "near k = (0.37, −0.27, 0.5)", "least_direct_gap_eV": 1.06, "least_direct_gap_at": "near k = (0.34, −0.2, 0.17)", "band_gap_with_spin_orbit_eV": null, "sizes_of_the_largest_moments_within_atomic_spheres_μB": {"Nb": 0.48}}, "ground_state": {"method": "r²SCAN", "program": "dft", "energy_above_hull_meV_per_atom": 0, "band_gap_eV": 0.17, "band_gap_with_spin_orbit_eV": 0.17, "magnetic_order": "ferromagnetic"}, "notes_on_the_results": {"notes": ["At their nearest, the two edges' k-points lie 0.29 Å⁻¹ apart.", "Both edges belong to the majority spin.", "HSE06 can hold up moments and open a false gap in a compound of a 4d or 5d metal that is really a metal, as many ruthenates and molybdates are.", "HSE06 with spin–orbit coupling isn't set up here for magnets. The change that the coupling makes in r²SCAN would leave a gap of 1.04 eV, but what it does to this partly filled shell there needn't hold in HSE06."]}, "run_times": {"this_property": ["HSE06 single point with band energies, 2 runs (34 atoms, 16 k-points, spin-polarised): 2.8 min (bands at 5 k-points) and 6.0 min (bands at 18 k-points) on 16 vCPUs (AMD EPYC)."]}}